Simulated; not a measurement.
{"formula": "LaAsO", "space_group": "P2_1/m", "property": "surface energy and work function", "of": {"face": "(1 0 0)", "termination": "La, with O at 0.20 Å beneath it as cut"}, "method": {"name": "r²SCAN on a slab", "program": "dft", "known_error": "In our r²SCAN tests, work functions were 0.2 eV too low on average and up to 0.7 (37 faces of 16 crystals), and five elements' mean surface energies within 21% of measurement; compounds' are untested."}, "notes": ["The surface stress is rough: in our test on one face of a metal, it went from 0.8 to 1.9 N/m with the mesh and the thickness.", "The cut breaks 13.5 La–As (3.46 Å) and 6.7 La–O (2.43 Å) bonds per nm², for the two new faces together.", "The slab is bare and stoichiometric. A learned potential (PET-OMat) chose its cut and starting positions, from which r²SCAN relaxed it. A reconstruction may have been missed, and no other thickness was tried."], "caution": "The crystal's structure or ground state is in some doubt; see the notes after the results.", "structure": {"cell": {"a": 4.257, "b": 4.064, "c": 7.303, "beta": 100.55}, "sites": [["La", "2e", 0.2032, 0.25, 0.3354], ["As", "2e", 0.3696, 0.25, 0.9246], ["O", "2e", 0.7478, 0.25, 0.4931]], "relaxed_in": "r²SCAN", "starting_structure": "a calculated one from the Alexandria database", "slab": {"atoms": 24, "thickness_A": 16.7, "surface_cell": {"a": 4.06, "b": 7.3, "gamma": 90.0}}}, "values": {"surface_energy_J_per_m2": 0.71, "work_function_eV": 2.77, "tensile_surface_stress_averaged_over_directions_N_per_m": 0.5, "outer_atoms_move_out_from_slab_middle_A": {"La": -0.18}}, "ground_state": {"method": "r²SCAN", "program": "dft", "energy_above_hull_meV_per_atom": 20, "magnetic_order": "none"}, "notes_on_the_results": {"notes": ["The remaining notes are on the crystal's structure and ground state.", "Started from a learned potential's guess instead, DFT relaxes the crystal into another form, with space group Cmcm and 20.19 Å³ per atom, which is 20 meV per atom lower.", "Another structure of this formula, one from Alexandria in space group Cmcm, lies 20 meV per atom below the crystal.", "The ground state's bands, in r²SCAN, touch or overlap only slightly, and that functional can close a real gap."]}, "run_times": {"this_property": ["The learned potential PET-OMat, first guess at the structure, which DFT may not use (6 atoms): 8 s on 4 vCPUs (AMD EPYC).", "The learned potential PET-OMat, screening and relaxations of candidate slabs, 3 runs (at most 112 atoms): from 44 s (1 face) to 3.3 min (12 faces) on 16 vCPUs (AMD EPYC), summing to 4.8 min.", "r²SCAN relaxation in a fixed cell, 3 runs (cell with vacuum): from 42 s (24 atoms, 45 k-points, 6 steps) to 2.7 min (48 atoms, 25 k-points, 9 steps) on 16 vCPUs (Intel Xeon), summing to 4.6 min.", "r²SCAN single point, 6 runs: from 26 s (6 atoms, 1,792 k-points) to 3.3 min (48 atoms, 49 k-points, cell with vacuum) on 16 vCPUs (Intel Xeon), summing to 7.1 min.", "r²SCAN single point with band energies (48 atoms, 49 k-points, bands at 20 k-points, cell with vacuum): 2.1 min on 16 vCPUs (Intel Xeon).", "Together these used 5.0 vCPU-hours.", "These runs were for 3 cuts of its faces together."]}}